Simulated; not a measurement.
{"formula": "NdMg", "space_group": "Pm-3m", "property": "relaxed structure and formation energy", "method": {"name": "r²SCAN", "program": "our DFT code", "known_error": "On compounds of trivalent lanthanides with 4f in the core in our tests, it missed measured volumes by 1.5% and five formation enthalpies by 0.1 eV per atom on average. Its competing phases and elements may have used one too. Put on one zero, their energies agreed within 0.13 meV per atom in nine of ten, but about one magnetic run in fifty ended in another state."}, "notes": ["A learned potential took the relaxation's first steps, and DFT finished it. No distortion of lower symmetry was looked for, except any that an order of spins or orbitals brings, so the crystal may be unstable against one.", "The hull is built from a list of measured and predicted phases of these elements, in the same method. Most of those were relaxed by a learned potential and then loosely by DFT, which in a few left the potential's cell as it was.", "The states at the Fermi level are averaged over about 0.1 eV.", "The formation energy is relative to double hcp Nd and hcp Mg.", "Nd is calculated as trivalent, with its 4f electrons held in the core, so their moment and levels are left out. Its PAW file is pslibrary's, regenerated with an added f projector that was set by agreement with VASP.", "Holding 4f in the core leaves false steps in formation energy from one lanthanide to the next. The energy above the hull mostly cancels these steps. A frozen 4f shell overstates the lanthanides' contraction. In our r²SCAN tests against measured cells, insulators' volumes were typically 2% too large with Pr or Nd and 1 to 2% too small with Dy to Tm, against 0.5% too large with Y, La or Lu."], "structure": {"cell": {"a": 3.894}, "sites": [["Nd", "1a", 0, 0, 0], ["Mg", "1b", 0.5, 0.5, 0.5]], "relaxed_in": "r²SCAN", "before_relaxation": {"source": "a measured one from the Crystallography Open Database", "space_group": "Pm-3m", "cell": {"a": 3.869}, "sites": [["Nd", "1a", 0, 0, 0], ["Mg", "1b", 0.5, 0.5, 0.5]]}}, "values": {"formation_energy_eV_per_atom": -0.128, "energy_above_hull_meV_per_atom": 0, "band_gap_eV": 0.0, "states_at_fermi_level_per_eV_per_atom": 1.08, "unenhanced_sommerfeld_coefficient_mJ_per_K2_per_mol_of_atoms": 2.54, "density_g_per_cm3": 4.74, "volume_Å3_per_atom": 29.53, "magnetic_order_without_4f_moments": "none", "dimensions_of_bonding": 3, "is_polar": false, "nearest_neighbours_Å": {"Nd–Mg": 3.37}, "neighbours": {"Nd": "8 Mg at 3.37 Å and 6 Nd at 3.89 Å", "Mg": "8 Nd at 3.37 Å [cube]"}, "shortest_distances_of_other_pairs_Å": {"Mg–Mg": 3.89}, "lowest_mixture_of_other_formulas": [{"formula": "Nd3Mg2", "space_group": "P4/mmm", "share_of_atoms": 0.714, "formation_energy_eV_per_atom": -0.097, "structure_is_from": "Alexandria"}, {"formula": "NdMg3", "space_group": "Fm-3m", "share_of_atoms": 0.286, "formation_energy_eV_per_atom": -0.146, "structure_is_from": "the Materials Project"}], "energy_above_that_mixture_meV_per_atom": -16}, "measured": ["Measured at an unlisted temperature: a = 3.869 Å (Metallurgical Transactions A: Physical Metallurgy and Materials Science 21, 2109, 1990; COD 1537774). The relaxed volume is 1.9% larger.", "The measured magnetic order is antiferromagnetic, k = (0, 0, 1/2), at 4.2 K, by neutron diffraction (Buschow et al., Journal of Applied Physics, 1975). The calculation holds the 4f electrons of Nd in the core, and so leaves out their moments.", "The measured ordered moment of its Nd atoms is 2.56 ± 0.1 μB, at 1.6 K, by neutron diffraction, on a powder (Deldem et al., Journal of Physics: Condensed Matter, 1998). The calculation holds the 4f electrons of Nd in the core, and so leaves out their moments.", "The measured Néel temperature is 61 K, by magnetisation measurements, on a single crystal (Deldem et al., Journal of Physics: Condensed Matter, 1998). The calculation holds the 4f electrons of Nd in the core, and so leaves out their moments.", "A real order can be non-collinear, or repeat over a longer distance than any of the few arrangements that are calculated.", "An ordered moment that is measured by neutrons includes the orbital part, and in an antiferromagnet is lowered by zero-point fluctuations of the spins, while a calculated one is the spin within a sphere.", "Measured: volume 28.96 Å³/atom (diffraction).", "Measured: volume 28.76 Å³/atom (diffraction)."], "notes_on_the_results": {"notes": ["Learned potentials relaxed some other structures of this formula and put them higher, and DFT didn't calculate them, so one may still be lower. The nearest are in space groups Pmma and C2/m, and are estimated to lie about 10 and 50 meV per atom higher.", "The relaxed crystal is itself among the listed phases, one from the Materials Project, and the Materials Project or the COD lists a sample in its space group.", "No lower state came from starting with parallel or opposed spins."]}, "run_times": {"relaxation_and_ground_state": ["Our DFT code, r²SCAN single point, 9 runs: from 4 s (2 atoms, 11×11×11 k-mesh, spin-polarised, light settings) to 11 s (4 atoms, 512 k-points, spin-polarised, light settings) on 4 vCPUs (AMD EPYC), summing to 55 s.", "Our DFT code, r²SCAN relaxation, 2 runs (2 atoms): 7 s (1,458 k-points, 5 steps) and 8 s (3,456 k-points, 3 steps) on 4 vCPUs (AMD EPYC).", "Our DFT code, r²SCAN single point with band energies (2 atoms, 686 k-points, bands at 140 k-points): 7 s on 4 vCPUs (AMD EPYC).", "Together these used 5.1 vCPU-minutes."]}}